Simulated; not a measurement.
{"formula": "Cs2Hg(CO3)2", "space_group": "C2/m", "property": "electric field gradients and quadrupole couplings", "method": {"name": "r²SCAN", "program": "dft", "known_error": "These runs use's own PAW data, which differ from the ground state's."}, "notes": ["The gradients are for atoms at rest. Vzz is the tensor's principal value of largest size. A coupling is the size of eQVzz/h, for the isotope's tabulated quadrupole moment Q (Stone, IAEA, INDC(NDS)-0833, 2021). A site's number counts its element's sites in the structure's order.", "Spin–orbit coupling is left out, which can move the gradients at and beside Hg. In our tests it moved some heavy elements' by next to nothing, and Bi's in Bi₂Se₃ by over half.", "We haven't compared a gradient at Hg with measurement, so the known error doesn't cover it.", "The remaining notes are on the crystal's structure and ground state.", "The gap in r²SCAN is typically 20 to 30% too narrow, by our tests."], "caution": "Some of these results are doubtful; see the notes after them.", "structure": {"cell": {"a": 12.066, "b": 5.188, "c": 7.125, "beta": 114.14}, "sites": [["Cs", "4i", 0.1853, 0, 0.6875], ["Hg", "2a", 0, 0, 0], ["C", "4i", 0.4974, 0, 0.2113], ["O", "4i", 0.3838, 0, 0.1137], ["O", "8j", 0.0597, 0.2856, 0.266]], "relaxed_in": "r²SCAN", "starting_structure": "a calculated one from the Alexandria database"}, "values": {"sites": {"Cs": {"Vzz_1e21_V_per_m2": -6.18, "asymmetry": 0.17, "isotope": "133Cs", "quadrupole_coupling_size_MHz": 0.513, "highest_NQR_line_MHz": 0.11}, "Hg": {"Vzz_1e21_V_per_m2": 61.8, "asymmetry": 0.18, "Vzz_axis": "at 87° to its shortest bond (to O)", "isotope": "201Hg", "quadrupole_coupling_size_MHz": 578, "highest_NQR_line_MHz": 291}, "C": {"Vzz_1e21_V_per_m2": 3.33, "asymmetry": 0.34}, "O1": {"Vzz_1e21_V_per_m2": -12.4, "asymmetry": 0.68, "isotope": "17O", "quadrupole_coupling_size_MHz": 7.71, "highest_NQR_line_MHz": 2.15}, "O2": {"Vzz_1e21_V_per_m2": -12.1, "asymmetry": 0.93, "isotope": "17O", "quadrupole_coupling_size_MHz": 7.47, "highest_NQR_line_MHz": 2.0}}}, "ground_state": {"method": "r²SCAN", "program": "dft", "energy_above_hull_meV_per_atom": 13, "magnetic_order": "none"}, "notes_on_the_results": {"notes": ["Where the asymmetry is near 1, Vzz's sign and axis say little."]}, "run_times": {"this_property": ["r²SCAN single point with electric field gradients (11 atoms, 240 k-points): 46 s on 4 vCPUs (Intel Xeon)."]}}